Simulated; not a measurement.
{"material": "amorphous SiO₂/largely crystalline HfO₂ with an oxide layer of 50% La and 50% Ra", "family": "dipole layers between amorphous silica and largely crystalline hafnia", "design": {"dopant": "La", "codopant": "Ra", "share": 50}, "added_cations_1e14_per_cm2": {"La": 3.63, "Ra": 3.63}, "method": "Learned potentials made this structure. NEP89 quenched the two films, and PET-MAD relaxed them, and then, with every mass set to 25 u, melted the middle of the stack at 5000 K, held it at 3200 K for 4.5 ps, cooled it to 1400 K in 9 ps and then to 100 K, and relaxed it. r²SCAN at 500 eV (PAW, Γ point, dipole correction) then relaxed it for up to 12 steps, towards 0.12 eV/Å. Atoms tagged 0 stayed where the potentials put them, and those tagged 2 moved as one body. The undoped stacks' and crystalline oxides' values were calculated beforehand in the DFT code, with the same PAW files. A threshold shift is the vacuum step of a blank, which is the same stack with a layer of HfO₂, less this stack's.", "check_against_measurements": "This method missed its check: for six elements, differences between mean shifts were 0.32 V off, where 0.25 was allowed and predicting no change gives 0.44. That supports a large change's direction, and not its size. The other quantities are unchecked. No measured shift was compared for Ra.", "limits": "There is no silicon channel, gate metal or fixed charge, and the layer was put at the interface by hand. The potentials have no explicit long-range electrostatics. PET-MAD's energies favour large dipoles more than r²SCAN's do, so it probably exaggerates differences between layers. The slab's free faces can set its gap. The melt's height is fixed by an assumed volume for each oxide, which the added thickness mostly repeats.", "note": "This is one small glass. Its step scatters from glass to glass by 0.6 to 1.2 V, depending on the layer, so only the mean of many is a prediction. A state's shares are as the DFT code divides it among the atoms, and another division would give other shares.", "zero_of_the_shifts": "The blank only adds HfO₂ to HfO₂, which should shift nothing, yet its vacuum step lies 0.26 ± 0.05 V from that of the stack with no layer, for an unknown cause. So the zero of these shifts is unsure by about that much, and those from the blank were mostly more negative than the measured ones.", "threshold_shift_of_all_cells_V": {"mean": -1.103, "standard_error": 0.084, "cells": 127, "mean_from_the_stack_with_no_layer": -0.842}, "r2SCAN": {"vacuum_step_hafnia_less_silica_eV": -0.995, "slab_gap_eV": 3.78, "highest_filled_state_shares": {"O": 0.9, "Si": 0.0, "Hf": 0.04, "La": 0.0, "Ra": 0.06}, "lowest_empty_state_shares": {"O": 0.42, "Si": 0.0, "Hf": 0.57, "La": 0.0, "Ra": 0.01}, "threshold_shift_V": -0.68, "largest_force_left_eV_per_angstrom": 0.071, "dopants": {"La": {"effective_coordination_number": 5.28, "oxygen_bond_angstrom": 2.429, "share_of_its_oxygens_on_Si": 0.55, "share_of_its_oxygens_on_Hf": 0.5}, "Ra": {"effective_coordination_number": 6.73, "oxygen_bond_angstrom": 2.842, "share_of_its_oxygens_on_Si": 0.17, "share_of_its_oxygens_on_Hf": 0.83}}, "Si_O_Si_bridges": 44, "oxygens_on_one_Si": 9, "O_O_bonds": 0}, "structure_from_the_learned_potentials": {"cell_angstrom": [10.5, 10.5, 30.0], "elements": "O O O Si O O O Si Si Si O O O O Si O O O O O O O O O O Si Si O O O Si Si O Si O O Si O O O Si Si Si O Si O O Si O O O O O O O O Si O Si O O Si Si O Si O Si Si O Si O O O Hf O O Hf O O Hf O O O Hf O O Hf Hf Hf O O Hf Hf O O O Hf Hf O O O O O O O Hf O Hf Hf Hf O O O O O O O Hf O O Hf O O Hf O Hf O O O Hf Hf O Hf O O O O O O O O Hf Hf O La Ra O O Ra O La O O Ra O La La O O Ra O O", "tags": "100111011010110110000010100110101110001000001010011100100010110000110111221221111112122221112211212222122111121212221111221121111111212112222121111111111111111111", "positions_angstrom": [[7.127, 3.399, 11.551], [8.244, 7.063, 5.294], [1.873, 1.411, 7.113], [9.927, 6.431, 13.065], [2.416, 0.435, 11.946], [2.508, 6.258, 10.267], [1.326, 9.439, 7.382], [7.299, 6.566, 11.157], [9.859, 2.588, 9.764], [7.905, 9.722, 8.589], [3.132, 6.036, 13.012], [9.821, 8.393, 6.572], [8.637, 6.578, 12.076], [0.74, 6.141, 12.101], [4.308, 3.884, 6.502], [0.752, 1.69, 13.489], [6.209, 2.404, 9.368], [9.495, 9.501, 8.919], [7.973, 9.884, 5.378], [5.726, 4.216, 5.779], [7.394, 2.097, 5.646], [3.8, 10.243, 7.607], [9.839, 5.099, 13.981], [7.485, 3.846, 7.695], [7.53, 5.914, 9.658], [7.238, 3.66, 6.082], [0.405, 1.994, 6.862], [0.604, 2.295, 10.818], [6.161, 5.714, 12.036], [1.698, 5.361, 7.849], [1.231, 1.132, 15.015], [2.68, 9.256, 8.23], [4.646, 3.916, 10.715], [2.969, 9.619, 11.151], [8.644, 1.687, 10.347], [7.784, 0.582, 7.708], [1.443, 4.853, 6.318], [3.001, 4.612, 5.808], [2.666, 2.921, 12.478], [8.394, 4.509, 5.304], [8.338, 4.94, 8.553], [3.43, 1.327, 7.503], [1.965, 6.646, 8.788], [0.536, 7.417, 8.845], [6.187, 9.657, 11.389], [4.382, 4.26, 8.106], [9.366, 4.133, 9.58], [0.031, 8.687, 7.975], [7.431, 8.528, 7.551], [2.255, 9.666, 9.729], [5.286, 3.581, 13.344], [0.713, 2.338, 15.94], [0.649, 3.451, 6.226], [0.347, 5.81, 5.515], [7.016, 9.892, 9.91], [4.195, 2.248, 6.415], [9.213, 5.822, 5.83], [9.158, 5.789, 7.457], [5.721, 4.151, 11.927], [9.852, 1.128, 5.982], [2.505, 8.297, 11.98], [1.562, 1.845, 12.057], [8.248, 0.815, 6.154], [3.086, 7.684, 8.169], [8.273, 8.459, 6.135], [10.147, 2.132, 8.258], [2.251, 6.668, 11.817], [4.769, 3.165, 9.281], [3.798, 1.894, 8.975], [7.106, 2.025, 10.662], [9.704, 0.167, 17.722], [6.573, 7.991, 11.304], [9.204, 1.041, 22.43], [5.281, 9.878, 23.131], [5.374, 3.874, 17.677], [4.007, 2.735, 24.329], [5.48, 6.198, 22.819], [5.22, 9.442, 20.974], [9.563, 7.929, 22.105], [2.405, 4.518, 20.855], [4.794, 2.417, 20.578], [2.105, 6.462, 21.037], [1.794, 9.108, 17.188], [2.9, 7.761, 24.075], [3.145, 3.903, 19.142], [1.112, 4.411, 22.636], [5.374, 2.665, 22.788], [7.834, 0.998, 23.967], [0.443, 6.407, 22.618], [5.652, 9.267, 16.259], [7.581, 8.676, 19.107], [10.12, 2.228, 17.74], [2.66, 4.414, 23.938], [3.461, 9.716, 24.524], [9.02, 3.785, 22.121], [7.299, 6.977, 21.713], [0.042, 2.609, 22.895], [3.821, 9.685, 16.862], [6.08, 8.146, 23.62], [6.929, 5.986, 24.316], [3.867, 4.318, 22.293], [6.395, 4.384, 22.412], [10.224, 4.386, 18.097], [8.794, 9.519, 23.929], [1.206, 8.356, 23.166], [9.832, 6.262, 17.463], [2.467, 9.777, 20.166], [8.808, 7.574, 20.201], [0.635, 9.791, 18.754], [8.055, 7.62, 23.49], [5.992, 9.606, 13.099], [9.203, 2.668, 24.448], [5.395, 6.368, 15.737], [1.529, 2.744, 24.501], [1.631, 6.17, 24.38], [1.184, 0.752, 22.96], [1.76, 2.556, 21.114], [9.004, 4.265, 20.03], [1.42, 1.219, 18.717], [4.819, 6.095, 20.189], [10.292, 9.848, 22.367], [3.934, 7.788, 22.417], [0.906, 6.568, 16.157], [5.308, 4.157, 19.654], [6.218, 0.055, 24.706], [4.238, 2.52, 16.732], [8.249, 6.014, 18.957], [9.539, 2.395, 19.662], [3.154, 8.495, 15.098], [3.845, 8.23, 20.395], [2.947, 1.316, 20.061], [0.415, 10.239, 15.093], [7.966, 4.312, 23.814], [10.356, 7.757, 18.683], [6.498, 0.937, 22.402], [4.019, 0.916, 18.037], [5.522, 1.791, 15.49], [6.728, 2.751, 24.297], [9.359, 6.044, 23.826], [3.884, 0.939, 22.453], [4.085, 6.026, 24.338], [1.187, 8.386, 15.293], [2.76, 1.134, 24.099], [3.134, 3.844, 15.78], [4.619, 1.352, 13.411], [8.015, 0.026, 15.529], [9.95, 9.695, 20.429], [10.335, 7.773, 13.879], [3.136, 5.915, 17.34], [2.858, 0.906, 15.293], [4.997, 7.512, 13.914], [4.187, 8.327, 18.35], [7.148, 3.658, 19.879], [7.266, 0.737, 19.752], [8.419, 2.336, 16.736], [1.649, 4.319, 14.103], [6.447, 7.344, 17.65], [4.554, 9.7, 10.995], [10.062, 5.823, 20.816], [7.441, 4.291, 15.222], [6.396, 0.936, 11.645], [8.327, 6.701, 16.329]]}, "structure_after_r2SCAN": {"cell_angstrom": [10.5, 10.5, 30.0], "elements": "O O O Si O O O Si Si Si O O O O Si O O O O O O O O O O Si Si O O O Si Si O Si O O Si O O O Si Si Si O Si O O Si O O O O O O O O Si O Si O O Si Si O Si O Si Si O Si O O O Hf O O Hf O O Hf O O O Hf O O Hf Hf Hf O O Hf Hf O O O Hf Hf O O O O O O O Hf O Hf Hf Hf O O O O O O O Hf O O Hf O O Hf O Hf O O O Hf Hf O Hf O O O O O O O O Hf Hf O La Ra O O Ra O La O O Ra O La La O O Ra O O", "tags": "100111011010110110000010100110101110001000001010011100100010110000110111221221111112122221112211212222122111121212221111221121111111212112222121111111111111111111", "positions_angstrom": [[7.098, 3.413, 11.519], [8.244, 7.063, 5.294], [1.873, 1.411, 7.113], [9.636, 6.568, 12.803], [2.188, 0.416, 11.954], [2.465, 6.212, 10.255], [1.326, 9.439, 7.382], [7.069, 6.642, 10.941], [9.804, 2.606, 9.739], [7.905, 9.722, 8.589], [2.845, 6.018, 12.991], [9.821, 8.393, 6.572], [8.451, 6.891, 11.733], [0.502, 6.182, 11.921], [4.308, 3.884, 6.502], [0.516, 1.829, 13.323], [6.202, 2.396, 9.341], [9.495, 9.501, 8.919], [7.973, 9.884, 5.378], [5.726, 4.216, 5.779], [7.394, 2.097, 5.646], [3.8, 10.243, 7.607], [9.423, 5.257, 13.718], [7.485, 3.846, 7.695], [7.383, 5.871, 9.522], [7.238, 3.66, 6.082], [0.405, 1.994, 6.862], [0.587, 2.356, 10.708], [6.107, 5.751, 11.969], [1.698, 5.361, 7.849], [0.925, 1.185, 14.826], [2.68, 9.256, 8.23], [4.62, 3.914, 10.686], [2.841, 9.638, 11.196], [8.608, 1.702, 10.345], [7.784, 0.582, 7.708], [1.443, 4.853, 6.318], [3.001, 4.612, 5.808], [2.578, 2.914, 12.42], [8.394, 4.509, 5.304], [8.338, 4.94, 8.553], [3.43, 1.327, 7.503], [1.965, 6.646, 8.788], [0.536, 7.417, 8.845], [6.145, 9.606, 11.328], [4.382, 4.26, 8.106], [9.348, 4.16, 9.58], [0.031, 8.687, 7.975], [7.431, 8.528, 7.551], [2.289, 9.723, 9.71], [5.216, 3.633, 13.274], [0.386, 2.392, 15.734], [0.649, 3.451, 6.226], [0.347, 5.81, 5.515], [7.046, 9.938, 9.922], [4.195, 2.248, 6.415], [9.213, 5.822, 5.83], [9.158, 5.789, 7.457], [5.706, 4.186, 11.876], [9.852, 1.128, 5.982], [2.321, 8.279, 11.892], [1.447, 1.882, 11.981], [8.248, 0.815, 6.154], [3.086, 7.684, 8.169], [8.273, 8.459, 6.135], [10.147, 2.132, 8.258], [2.047, 6.654, 11.761], [4.771, 3.162, 9.268], [3.798, 1.894, 8.975], [7.059, 2.017, 10.67], [9.404, 0.151, 17.406], [6.135, 7.94, 10.84], [8.754, 1.051, 22.034], [4.83, 9.888, 22.735], [4.981, 3.988, 17.395], [3.556, 2.745, 23.932], [5.029, 6.208, 22.422], [4.783, 9.488, 20.6], [9.12, 7.941, 21.723], [1.932, 4.496, 20.451], [4.429, 2.441, 20.234], [1.673, 6.448, 20.682], [1.482, 9.111, 16.891], [2.45, 7.771, 23.679], [2.766, 3.909, 18.775], [0.662, 4.421, 22.239], [4.923, 2.675, 22.392], [7.384, 1.008, 23.57], [-0.008, 6.418, 22.222], [5.263, 9.272, 15.825], [7.158, 8.746, 18.824], [9.74, 2.21, 17.456], [2.21, 4.424, 23.542], [3.01, 9.726, 24.127], [8.577, 3.826, 21.74], [6.869, 6.98, 21.326], [-0.409, 2.619, 22.499], [3.487, 9.753, 16.534], [5.629, 8.157, 23.224], [6.478, 5.996, 23.92], [3.416, 4.328, 21.897], [5.944, 4.394, 22.015], [9.691, 4.412, 17.645], [8.344, 9.53, 23.533], [0.755, 8.366, 22.769], [9.452, 6.356, 17.056], [2.041, 9.733, 19.874], [8.414, 7.627, 19.81], [0.299, 9.784, 18.441], [7.605, 7.63, 23.094], [6.381, 9.338, 12.93], [8.752, 2.678, 24.052], [5.107, 6.347, 15.466], [1.079, 2.754, 24.104], [1.18, 6.18, 23.983], [0.734, 0.762, 22.564], [1.41, 2.541, 20.785], [8.596, 4.311, 19.61], [1.079, 1.207, 18.437], [4.445, 6.157, 19.882], [9.841, 9.858, 21.971], [3.483, 7.798, 22.021], [0.589, 6.577, 15.807], [4.922, 4.211, 19.374], [5.767, 0.065, 24.31], [3.789, 2.591, 16.579], [7.845, 6.089, 18.53], [9.262, 2.475, 19.402], [2.85, 8.571, 14.779], [3.464, 8.235, 20.017], [2.609, 1.256, 19.773], [0.126, 10.293, 14.818], [7.516, 4.322, 23.418], [9.989, 7.776, 18.325], [6.047, 0.947, 22.006], [3.676, 0.919, 17.824], [5.116, 1.865, 15.38], [6.277, 2.761, 23.9], [8.908, 6.054, 23.43], [3.433, 0.949, 22.056], [3.635, 6.036, 23.941], [0.909, 8.432, 15.003], [2.309, 1.145, 23.703], [2.721, 3.867, 15.55], [4.386, 1.501, 13.281], [7.798, -0.199, 15.181], [9.516, 9.693, 20.048], [10.067, 7.917, 13.577], [2.826, 6.017, 17.037], [2.536, 0.946, 15.139], [4.801, 7.583, 13.74], [3.856, 8.379, 17.995], [6.763, 3.678, 19.453], [6.941, 0.833, 19.368], [8.017, 2.216, 16.571], [1.192, 4.384, 13.983], [6.104, 7.431, 17.321], [4.43, 9.801, 11.3], [9.658, 5.839, 20.41], [6.992, 4.215, 15.256], [6.294, 0.944, 11.625], [8.05, 7.135, 15.988]]}, "run_times": ["melt and quench of 2 cells with the learned potential PET-MAD, 64 runs (162 atoms): 2,928 to 5,736 s each on 4 vCPUs (AMD EPYC, Intel Xeon).", "r²SCAN relaxation, 128 runs (162 atoms): 255 to 2,929 s each on 16 vCPUs (AMD EPYC, Intel Xeon).", "HSE06 single point, 4 runs (162 atoms): 498 to 577 s each on 16 vCPUs (AMD EPYC)."]}